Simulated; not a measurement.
{"formula": "Pd3In", "space_group": "I4/mmm", "property": "surface energy and work function", "of": {"face": "(0 0 1)", "terminations": ["2 Pd, with PdIn at 1.88 Å beneath it as cut", "PdIn, with 2 Pd at 1.88 Å beneath it as cut"]}, "method": {"name": "r²SCAN on a slab", "program": "dft", "known_error": "In our r²SCAN tests, work functions were 0.2 eV too low on average and up to 0.7 (37 faces of 16 crystals), and five elements' mean surface energies within 21% of measurement; compounds' are untested."}, "notes": ["The surface stress is rough: in our test on one face of a metal, it went from 0.8 to 1.9 N/m with the mesh and the thickness.", "The cut breaks 23.5 Pd–In (2.79 Å) and 23.5 Pd–Pd (2.79 Å) bonds per nm², for the two new faces together.", "The slab's two sides differ, so its energy and stress are their means, and any pair of numbers is in the order of the terminations.", "The slab is bare and stoichiometric. A learned potential (PET-OMat) chose its cut and starting positions, from which r²SCAN relaxed it, with its middle held. A reconstruction may have been missed, and no other thickness was tried."], "caution": "The crystal's structure or ground state is in some doubt; see the notes after the results.", "structure": {"cell": {"a": 4.122, "c": 7.527}, "sites": [["Pd", "2a", 0, 0, 0], ["Pd", "4d", 0, 0.5, 0.25], ["In", "2b", 0, 0, 0.5]], "relaxed_in": "r²SCAN", "starting_structure": "a calculated one from the Materials Project", "slab": {"atoms": 16, "thickness_A": 15.1, "surface_cell": {"a": 4.12, "b": 4.12, "gamma": 90.0}}}, "values": {"mean_surface_energy_J_per_m2": 1.59, "work_function_eV": [4.86, 4.42], "mean_tensile_surface_stress_averaged_over_directions_N_per_m": 2.5, "outer_atoms_move_out_from_slab_middle_A": [{"Pd": -0.04}, {"Pd": 0.0, "In": -0.03}]}, "ground_state": {"method": "r²SCAN", "program": "dft", "energy_above_hull_meV_per_atom": 6, "magnetic_order": "none"}, "notes_on_the_results": {"notes": ["The remaining notes are on the crystal's structure and ground state.", "The crystal lies 6 meV per atom above another structure of this formula, one from the Materials Project in space group I4/mmm too but with its atoms arranged differently."]}, "run_times": {"this_property": ["The learned potential PET-OMat, first guess at the structure, which DFT may not use (4 atoms): 6 s on 4 vCPUs (AMD EPYC).", "The learned potential PET-OMat, screening and relaxations of candidate slabs, 3 runs (at most 112 atoms): from 23 s (1 face) to 70 s (13 faces) on 16 vCPUs, summing to 2.2 min.", "r²SCAN relaxation in a fixed cell, 4 runs (cell with vacuum): from 44 s (16 atoms, 81 k-points, 4 steps) to 3.7 min (32 atoms, 40 k-points, 3 steps) on 16 vCPUs, summing to 8.1 min.", "r²SCAN single point, 4 runs: from 34 s (8 atoms, 1,728 k-points) to 2.1 min (32 atoms, 96 k-points, cell with vacuum) on 16 vCPUs, summing to 4.3 min.", "r²SCAN single point, 4 runs: from 57 s (4 atoms, 3,528 k-points) to 96 s (16 atoms, 196 k-points, cell with vacuum) on 4 vCPUs (Intel Xeon), summing to 5.1 min.", "Together these used 4.2 vCPU-hours.", "These runs were for 4 cuts of its faces together."]}}